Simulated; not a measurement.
{"series": "Capture at the levels of Au_Ti in tetragonal SrTiO₃", "what_changes": "the charge", "about": "These values are gathered from the members' own records, and the series may have further members that aren't given here. A pair of members is compared in the methods that have both. The methods disagree on it if two put it in opposite orders, each by more than any stated margin, and it's otherwise too close to tell if one is within that margin. Signs are counted likewise. A percentage is null where the mean size is within the margin. Agreement between methods doesn't show that they're right.", "quantities": [{"quantity": "the level above the valence band, in eV", "methods_and_checks": ["DFT, in supercells of 120 to 224 sites, with the screened hybrid HSE06, r²SCAN with 1/ε∞ of exact exchange (DD-r²SCAN), the middle-range hybrid HISS and plain r²SCAN. Each has its own band edges and its own curves, along the line between the two charges' minima. A small v is a vacancy. HSE06's levels passed their lab check, missing 55 measured ones, mostly in Si, Ge and GaN, by 0.13 eV on average (10% of the gap), while HISS's and r²SCAN's failed it. HSE06's differences within a host missed by 0.14 eV, nearly their own mean size, its only three in oxides were about 0.4 eV too shallow, and no gate oxide or silicon nitride was checked."], "members": [{"member": "(+1/0)", "note": "0 is never the stable charge. Its own record has further notes.", "HSE06": 1.94, "DD-r²SCAN": 2.12, "HISS": 2.34, "r²SCAN": 1.43}, {"member": "(0/-1)", "note": "0 is never the stable charge. Its own record has further notes.", "HSE06": 1.78, "DD-r²SCAN": 2.05, "HISS": 2.17, "r²SCAN": 1.34}, {"member": "(-1/-2)", "note": "-2 is never the stable charge. Its own record has further notes.", "HSE06": 2.51, "DD-r²SCAN": 2.66}, {"member": "(-2/-3)", "note": "-2 is never the stable charge. Its own record has further notes.", "HSE06": 2.28, "DD-r²SCAN": 2.51}], "agreement": {"margin": 0.03, "all methods": {"on_each_member's_sign": {"agree": 4, "disagree": 0}, "on_each_pair's_order": {"agree": 6, "disagree": 0}}, "DD-r²SCAN against HSE06": {"on_each_member's_sign": {"agree": 4, "disagree": 0}, "on_each_pair's_order": {"agree": 6, "disagree": 0}, "mean_difference": 0.208, "mean_absolute_difference_as_percent_of_the_mean_size": 9.8, "mean_absolute_difference_in_changes_between_members_as_percent_of_their_mean_size": 16.2}, "HISS against HSE06": {"on_each_member's_sign": {"disagree": 0}, "on_each_pair's_order": {"disagree": 0}, "mean_difference": 0.395, "mean_absolute_difference_as_percent_of_the_mean_size": 21.2, "mean_absolute_difference_in_changes_between_members_as_percent_of_their_mean_size": 6.3}, "r²SCAN against HSE06": {"on_each_member's_sign": {"disagree": 0}, "on_each_pair's_order": {"disagree": 0}, "mean_difference": -0.475, "mean_absolute_difference_as_percent_of_the_mean_size": 25.5, "mean_absolute_difference_in_changes_between_members_as_percent_of_their_mean_size": 43.8}}}, {"quantity": "the mean of the two charges' relaxation energies, in eV", "methods_and_checks": ["DFT, in supercells of 120 to 224 sites, with the screened hybrid HSE06, r²SCAN with 1/ε∞ of exact exchange (DD-r²SCAN), the middle-range hybrid HISS and plain r²SCAN. Each has its own band edges and its own curves, along the line between the two charges' minima. A small v is a vacancy. These missed their lab check: 20 in HSE06, mostly in GaN, were too large by 0.17 eV on average (53% of their mean), as an offset and not a factor, though changes within a host were good to 28%."], "members": [{"member": "(+1/0)", "note": "0 is never the stable charge. Its own record has further notes.", "HSE06": 1.36, "DD-r²SCAN": 1.36, "HISS": 1.52, "r²SCAN": 1.13}, {"member": "(0/-1)", "note": "0 is never the stable charge. Its own record has further notes.", "HSE06": 1.21, "DD-r²SCAN": 1.23, "HISS": 1.36, "r²SCAN": 1.04}, {"member": "(-1/-2)", "note": "-2 is never the stable charge. Its own record has further notes.", "HSE06": 1.25, "DD-r²SCAN": 1.26}, {"member": "(-2/-3)", "note": "-2 is never the stable charge. Its own record has further notes.", "HSE06": 1.65, "DD-r²SCAN": 1.68}], "agreement": {"margin": 0.03, "all methods": {"on_each_member's_sign": {"agree": 4, "disagree": 0}, "on_each_pair's_order": {"agree": 5, "disagree": 0}}, "DD-r²SCAN against HSE06": {"on_each_member's_sign": {"agree": 4, "disagree": 0}, "on_each_pair's_order": {"agree": 5, "disagree": 0}, "mean_difference": 0.015, "mean_absolute_difference_as_percent_of_the_mean_size": 1.1, "mean_absolute_difference_in_changes_between_members_as_percent_of_their_mean_size": 7.0}, "HISS against HSE06": {"on_each_member's_sign": {"disagree": 0}, "on_each_pair's_order": {"disagree": 0}, "mean_difference": 0.155, "mean_absolute_difference_as_percent_of_the_mean_size": 12.1, "mean_absolute_difference_in_changes_between_members_as_percent_of_their_mean_size": 6.7}, "r²SCAN against HSE06": {"on_each_member's_sign": {"disagree": 0}, "on_each_pair's_order": {"disagree": 0}, "mean_absolute_difference_as_percent_of_the_mean_size": 15.6, "mean_absolute_difference_in_changes_between_members_as_percent_of_their_mean_size": 40.0}}}, {"quantity": "the classical barrier to capturing an electron, in eV, where the level is in the gap and the curves give one under 2.5", "methods_and_checks": ["DFT, in supercells of 120 to 224 sites, with the screened hybrid HSE06, r²SCAN with 1/ε∞ of exact exchange (DD-r²SCAN), the middle-range hybrid HISS and plain r²SCAN. Each has its own band edges and its own curves, along the line between the two charges' minima. A small v is a vacancy. These missed their lab check: half of 16 in HSE06 were 0.12 to 2.3 eV where the measured activation energy is under 0.09, so a high one doesn't show that the real capture is slow."], "members": [{"member": "(+1/0)", "note": "0 is never the stable charge. Its own record has further notes. HSE06's, DD-r²SCAN's, HISS's and r²SCAN's rest on an extended curve.", "HSE06": 0.0, "DD-r²SCAN": 0.01, "HISS": 0.0, "r²SCAN": 0.03}, {"member": "(0/-1)", "note": "0 is never the stable charge. Its own record has further notes.", "HSE06": 0.03, "DD-r²SCAN": 0.05, "HISS": 0.05, "r²SCAN": 0.0}, {"member": "(-1/-2)", "note": "-2 is never the stable charge. Its own record has further notes.", "HSE06": 0.04, "DD-r²SCAN": 0.01}, {"member": "(-2/-3)", "note": "-2 is never the stable charge. Its own record has further notes."}]}, {"quantity": "the classical barrier to capturing a hole, in eV, where the level is in the gap and the curves give one under 2.5", "methods_and_checks": ["DFT, in supercells of 120 to 224 sites, with the screened hybrid HSE06, r²SCAN with 1/ε∞ of exact exchange (DD-r²SCAN), the middle-range hybrid HISS and plain r²SCAN. Each has its own band edges and its own curves, along the line between the two charges' minima. A small v is a vacancy. These missed their lab check: half of 16 in HSE06 were 0.12 to 2.3 eV where the measured activation energy is under 0.09, so a high one doesn't show that the real capture is slow."], "members": [{"member": "(+1/0)", "note": "0 is never the stable charge. Its own record has further notes.", "HSE06": 0.08, "r²SCAN": 0.02}, {"member": "(0/-1)", "note": "0 is never the stable charge. Its own record has further notes.", "r²SCAN": 0.03}, {"member": "(-1/-2)", "note": "-2 is never the stable charge. Its own record has further notes. HSE06's and DD-r²SCAN's rest on an extended curve."}, {"member": "(-2/-3)", "note": "-2 is never the stable charge. Its own record has further notes."}]}]}